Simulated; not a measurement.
{"formula": "Sn3BrCl5", "space_group": "C2/m", "property": "Mössbauer parameters", "of": {"nucleus": "119Sn"}, "method": {"name": "r²SCAN+rVV10", "program": "dft", "known_error": "In our tests its isomer shifts missed 27 measured ones by 0.12 mm/s on average, and its splittings were typically a quarter off, and too large for tin(II)."}, "notes": ["The parameters are for atoms at rest. Velocities are for the γ ray of 23.87 keV. The splitting has the sign of eQVzz, for the excited level's tabulated quadrupole moment Q of −132 mb (Stone, IAEA, INDC(NDS)-0833, 2021). A site's number counts its element's sites in the structure's order.", "The isomer shift is against CaSnO₃ or SnO₂, from the density at the nucleus by a straight line that is fitted to the measured shifts of 27 sites. How well it ranks similar crystals hasn't been tested.", "Spin–orbit coupling is left out, which can move the gradients at and beside Sn. In our tests it moved some heavy elements' by next to nothing, and Bi's in Bi₂Se₃ by over half.", "Where the asymmetry is near 1, the signs and Vzz's axis say little.", "The remaining notes are on the crystal's structure and ground state.", "The gap of a halide in r²SCAN+rVV10 is typically 25 to 35% too narrow, by our tests.", "With spin–orbit coupling a gap in r²SCAN+rVV10 is usually too narrow, so it needn't be nearer the real one than the gap without."], "values": {"sites": {"Sn1": {"isomer_shift_mm_per_s": 4.3, "quadrupole_splitting_mm_per_s": -0.23, "Vzz_1e21_V_per_m2": 2.66, "asymmetry": 0.42, "Vzz_axis": "at 90° to its shortest bond (to Cl)"}, "Sn2": {"isomer_shift_mm_per_s": 4.3, "quadrupole_splitting_mm_per_s": -0.33, "Vzz_1e21_V_per_m2": 3.53, "asymmetry": 0.86, "Vzz_axis": "along b"}, "Sn3": {"isomer_shift_mm_per_s": 4.14, "quadrupole_splitting_mm_per_s": 0.82, "Vzz_1e21_V_per_m2": -9.23, "asymmetry": 0.69, "Vzz_axis": "towards a neighbouring Cl"}, "Sn4": {"isomer_shift_mm_per_s": 4.02, "quadrupole_splitting_mm_per_s": 0.84, "Vzz_1e21_V_per_m2": -10.1, "asymmetry": 0.21, "Vzz_axis": "along c (towards a neighbouring Cl)"}}, "mean_isomer_shift_mm_per_s": 4.15}, "structure": {"cell": {"a": 12.233, "b": 9.223, "c": 10.762, "beta": 110.27}, "sites": [["Sn", "2a", 0, 0, 0], ["Sn", "2c", 0, 0, 0.5], ["Sn", "4i", 0.3321, 0, 0.8251], ["Sn", "4i", 0.357, 0, 0.316], ["Br", "4i", 0.1143, 0, 0.2944], ["Cl", "4g", 0, 0.3037, 0], ["Cl", "4i", 0.2284, 0, -0.0046], ["Cl", "4i", 0.3894, 0, 0.5637], ["Cl", "8j", 0.1581, 0.1961, 0.6758]], "relaxed_in": "r²SCAN+rVV10", "starting_structure": "a calculated one from the Alexandria database"}, "ground_state": {"method": "r²SCAN+rVV10", "program": "dft", "energy_above_hull_meV_per_atom": 75, "magnetic_order": "none"}, "notes_on_the_results": {"notes": ["By Löwdin's projections, Sn2's valence shell holds 1.95 s and 1.32 p electrons, of which the p orbital along the axis of Vzz holds 0.40 electrons, and the two across it 0.46 each on average; Sn3's valence shell holds 1.92 s and 1.32 p electrons, of which the p orbital along the axis of Vzz holds 0.48 electrons, and the two across it 0.42 each on average; Sn4's valence shell holds 1.91 s and 1.39 p electrons, of which the p orbital along the axis of Vzz holds 0.50 electrons, and the two across it 0.44 each on average. These counts move charge from anions to cations, so they compare only between sites with like neighbours, and to about 0.03 electron. In our tests an imbalance of under 0.2 electron followed the gradient poorly. In a few test crystals an s electron was worth about +3.6 mm/s of shift, and a p electron −0.4."]}, "run_times": {"this_property": ["r²SCAN+rVV10 single point with electric field gradients (18 atoms, 75 k-points): 15 s on 16 vCPUs (Intel Xeon).", "r²SCAN+rVV10 single point (18 atoms, 75 k-points): 35 s on 16 vCPUs (Intel Xeon).", "Together these used 13 vCPU-minutes."]}}